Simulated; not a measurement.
{"formula": "MgTi4SnC2", "space_group": "P-6m2", "property": "electric field gradients and quadrupole couplings", "method": {"name": "r²SCAN", "program": "dft", "known_error": "In our tests on 74 crystals, 83 quadrupole couplings of various elements lay typically 10% from the measured ones, and within 25% four times in five, though small ones can be far off."}, "notes": ["The gradients are for atoms at rest. Vzz is the tensor's principal value of largest size. A coupling is the size of eQVzz/h, for the isotope's tabulated quadrupole moment Q (Stone, IAEA, INDC(NDS)-0833, 2021). A site's number counts its element's sites in the structure's order.", "Spin–orbit coupling is left out, which can move the gradients at and beside Sn. In our tests it moved some heavy elements' by next to nothing, and Bi's in Bi₂Se₃ by over half."], "caution": "Some of these results are doubtful; see the notes after them.", "structure": {"cell": {"a": 3.132, "c": 14.307}, "sites": [["Mg", "1a", 0, 0, 0], ["Ti", "2g", 0, 0, 0.3363], ["Ti", "2h", "1/3", "2/3", 0.1806], ["Sn", "1d", "1/3", "2/3", 0.5], ["C", "2i", "2/3", "1/3", 0.2577]], "relaxed_in": "r²SCAN", "starting_structure": "a calculated one from the Open Quantum Materials Database"}, "values": {"sites": {"Mg": {"Vzz_1e21_V_per_m2": -2.01, "asymmetry": 0.0, "isotope": "25Mg", "quadrupole_coupling_size_MHz": 9.68, "highest_NQR_line_MHz": 2.9}, "Ti1": {"Vzz_1e21_V_per_m2": 2.54, "asymmetry": 0.0, "Vzz_axis": "along c", "isotope": "49Ti", "quadrupole_coupling_size_MHz": 15.2, "highest_NQR_line_MHz": 3.25}, "Ti2": {"Vzz_1e21_V_per_m2": 3.49, "asymmetry": 0.0, "Vzz_axis": "along c", "isotope": "49Ti", "quadrupole_coupling_size_MHz": 20.8, "highest_NQR_line_MHz": 4.46}, "Sn": {"Vzz_1e21_V_per_m2": -30.3, "asymmetry": 0.0}, "C": {"Vzz_1e21_V_per_m2": 0.18, "asymmetry": 0.0}}}, "ground_state": {"method": "r²SCAN", "program": "dft", "energy_above_hull_meV_per_atom": 35, "magnetic_order": "none"}, "notes_on_the_results": {"notes": ["At Mg, Sn and C, a coarser mesh of k-points may change the gradient by up to a quarter, or by 0.04 × 10²¹ V/m² where it is small."]}, "run_times": {"this_property": ["r²SCAN single point with electric field gradients (8 atoms, 4,056 k-points): 17 s on 16 vCPUs (AMD EPYC).", "r²SCAN single point with electric field gradients (8 atoms, 2,000 k-points): 18 s on 4 vCPUs (AMD EPYC).", "Together these used 5.7 vCPU-minutes."]}}